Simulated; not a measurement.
{"title": "CH₃* + H* → CH₄(g), at two top atoms that face each other across a trough (Ga–CH₃ and N–H) on GaN(10-10)", "sort": "recombinative desorption", "process": "epitaxy on GaN from the vapour, or its doping, pretreatment or contamination", "equation": "CH₃* + H* → CH₄(g)", "surface": "GaN(10-10): the unreconstructed m-plane. It is clean but for the reacting site. The site is two top atoms that face each other across a trough (Ga and N), of which the first bears CH₃ and the second H. In the equation, * marks a group on the surface.", "series": [{"series": "recombinative desorption, as the site changes (reaction: CH₃* + H* → CH₄(g); crystal: GaN; face: (10-10); cover of the other sites: none)", "what_changes": "the site", "here": "at two top atoms that face each other across a trough (Ga–CH₃ and N–H)"}, {"series": "recombinative desorption, as the reaction changes (crystal: GaN; face: (10-10); cover of the other sites: none; site: two top atoms that face each other across a trough)", "what_changes": "the reaction", "here": "CH₃* + H* → CH₄(g), at two top atoms that face each other across a trough (Ga–CH₃ and N–H)"}, {"series": "recombinative desorption, as the crystal changes (reaction: CH₃* + H* → CH₄(g); face: (10-10); cover of the other sites: none; site: two top atoms that face each other across a trough)", "what_changes": "the crystal", "here": "GaN, at two top atoms that face each other across a trough (Ga–CH₃ and N–H)"}], "method": {"slab": "The slab has 6 atomic layers, and was built at the bulk's r²SCAN+rVV10 lattice constants. Its lowest two layers are held, as is the underside's ending of H. The top's reconstruction and cover were chosen, and weren't tested against others. For this record DFT relaxed all but the 48 held atoms of the slab's 117 (Ga₄₈CH₂₀N₄₈), in a periodic cell of 12.71 by 10.35 Å at 90° (1.32 nm²) that is 25 Å high.", "dft": "Plane-wave PAW DFT in our DFT code, with a cutoff of 510 eV (around which the plane waves fade out), a 2×2 mesh of k-points shifted from Γ by 0.5 and 0.5 of a step, Gaussian smearing of 0.02 eV and a dipole correction. Each gas is one molecule in a box, at the same cutoff. Structures were converged on r²SCAN+rVV10's own forces, to 0.03 eV/Å unless a doubt says otherwise, by our optimiser, in which a learned potential only chooses the next point. Each energy is then a single point with a search for lower electronic states, magnetic ones included. The values in HSE06-D3(BJ), rev-vdW-DF2, RPBE and ωB97M-V are such single points on r²SCAN+rVV10's structures, and not those methods' own minima or saddles. RPBE has no dispersion term, so can put a state that dispersion binds, as it does a large adsorbed molecule, far too high.", "search": "Paths were searched with the potential PET-MAD (PET-MAD-S 1.6, learned from r²SCAN without spin), with D3(BJ) added. From 1 choice of reacting atoms it relaxed 95 poses with the bonds half made, tried to climb from 1 of them to saddles, and drove the bonds from 10 other starts, and found 11 paths, repeats included. One of the lowest paths was then tried in DFT. Each saddle has a negative curvature in DFT, and was followed down on both sides. A lower path, or another reaction altogether, may exist.", "zero_point_terms": "They are harmonic, from the vibrations of 13 atoms at and around the reacting bonds, with all the others held. Each is for r²SCAN+rVV10's own states, and needn't suit a method whose value is between others.", "warnings": "The optimiser's points go through the program's interface for dynamics, which can warn of a trajectory's energy whenever the search jumps to an unrelated structure. A real change of electronic state at a given structure shows against its single point, and is then listed as a doubt."}, "known_errors": ["This sort of step missed our check against measurements. Against 6 measured barriers to the desorption of H₂ from Si, Ge and diamond, and of HCl and HBr from Ge, with zero-point terms added and the lowest of our mechanisms for each, r²SCAN+rVV10 was off by 0.33 eV on average (15% of their mean size), and too high in 4. On the same structures the error was 0.34 eV (15%) in HSE06-D3(BJ), 0.43 eV (19%) in rev-vdW-DF2, 0.49 eV (21%) in RPBE. Of 8 differences over 0.3 eV between those cases, r²SCAN+rVV10 had the right sign in 8, and was off by 0.63 eV (39%) on average. Most of the references rest on desorption peaks with an assumed prefactor, and are uncertain by about 15%. The largest misses, on diamond, are each for one mechanism. ", "In 94 random steps of this kind, a second search with two to four times the tries found a path more than 0.1 eV lower, or one with no barrier, in 6, where barriers averaged 1.0 eV. Six slower ones hadn't ended, and neither search can find a mechanism that wasn't among its routes.", "On our structures, mostly of non-metals, VASP's single points repeated 133 of r²SCAN+rVV10's barriers to 0.008 eV on average (1% of their mean size), and 159 reaction energies to 0.012 eV (1%). A finer k-mesh moved such values by under 0.01 eV on average (under 1%), and by 0.17 eV at most.", "Energies are electronic ones, extrapolated to no smearing, with no zero-point, thermal or entropy terms and no spin–orbit coupling. They hold for this slab and coverage, and the slab's size wasn't varied for this case."], "reacting_bonds": {"site_and_mechanism": "the two groups join and leave", "bonds_to_form": ["C114–H113"], "bonds_to_break": ["Ga2–C114", "N14–H113"]}, "outcome": "One saddle was found on the path.", "values": [{"quantity": "barrier", "definition": "The energy of the saddle less that of the surface before the step.", "eV": {"r²SCAN+rVV10": 1.51, "HSE06-D3(BJ)": 1.58, "rev-vdW-DF2": 1.45, "RPBE": 1.51, "ωB97M-V": 1.74}, "agreement": "The slab's 4 methods with dispersion span 0.29 eV, or 19% of r²SCAN+rVV10's value.", "zero_point_term_to_add_eV": {"r²SCAN+rVV10": -0.14}}, {"quantity": "reverse barrier", "definition": "The energy of the saddle less that of the path's end.", "eV": {"r²SCAN+rVV10": 0.67, "HSE06-D3(BJ)": 0.7, "rev-vdW-DF2": 0.67, "RPBE": 0.82, "ωB97M-V": 0.84}, "agreement": "The slab's 4 methods with dispersion span 0.17 eV, or 25% of r²SCAN+rVV10's value.", "zero_point_term_to_add_eV": {"r²SCAN+rVV10": -0.11}}, {"quantity": "reaction energy", "definition": "The energy of the products apart less that of the surface before the step. It's negative where the step releases energy. The surface after is the lowest of 2 relaxed forms.", "eV": {"r²SCAN+rVV10": 1.11, "HSE06-D3(BJ)": 1.18, "rev-vdW-DF2": 0.97, "RPBE": 0.57, "ωB97M-V": 1.18}, "agreement": "The slab's 4 methods with dispersion agree on the sign, and span 0.21 eV, or 19% of r²SCAN+rVV10's value. RPBE, without dispersion, has the same sign as r²SCAN+rVV10.", "zero_point_term_to_add_eV": {"r²SCAN+rVV10": -0.07}}, {"quantity": "reaction energy before anything leaves", "definition": "The energy of the path's end less that of the surface before the step.", "eV": {"r²SCAN+rVV10": 0.84, "HSE06-D3(BJ)": 0.88, "rev-vdW-DF2": 0.78, "RPBE": 0.69, "ωB97M-V": 0.9}, "agreement": "The slab's 4 methods with dispersion agree on the sign, and span 0.12 eV, or 14% of r²SCAN+rVV10's value. RPBE, without dispersion, has the same sign as r²SCAN+rVV10.", "zero_point_term_to_add_eV": {"r²SCAN+rVV10": -0.04}}, {"quantity": "desorption energy of what leaves", "definition": "The energy of the products apart less that of the path's end. It includes the surface's relaxation afterwards, and no barrier to it was searched for.", "eV": {"r²SCAN+rVV10": 0.27, "HSE06-D3(BJ)": 0.3, "rev-vdW-DF2": 0.19, "RPBE": -0.11, "ωB97M-V": 0.28}, "agreement": "The slab's 4 methods with dispersion agree on the sign, and span 0.11 eV, or 41% of r²SCAN+rVV10's value. RPBE, without dispersion, has the opposite sign to r²SCAN+rVV10.", "zero_point_term_to_add_eV": {"r²SCAN+rVV10": -0.03}}], "rate_constants": {"about": "log₁₀ of rates in s⁻¹ over one saddle at one site, by harmonic transition-state theory. Each takes its method's energies, and r²SCAN+rVV10's quantum vibrations of the atoms that the zero-point terms cover, with those under 50 cm⁻¹ raised to that. The spread is that of the methods with dispersion. It isn't the whole error, since tunnelling, other paths, anharmonic motion and the other atoms' entropy are left out. None is given where a barrier is too low for the theory, or from a molecule that the method binds by under 3kT. They haven't been checked against measurements, and aren't rates of growth or etching.", "tables": [{"of": "From the surface before the step over the saddle.", "rates": [{"celsius": 700, "log10_per_second": {"r²SCAN+rVV10": 5.8, "HSE06-D3(BJ)": 5.5, "rev-vdW-DF2": 6.2, "RPBE": 5.9, "ωB97M-V": 4.7}, "spread_in_decades": 1.5}, {"celsius": 900, "log10_per_second": {"r²SCAN+rVV10": 7.1, "HSE06-D3(BJ)": 6.8, "rev-vdW-DF2": 7.4, "RPBE": 7.1, "ωB97M-V": 6.1}, "spread_in_decades": 1.3}, {"celsius": 1100, "log10_per_second": {"r²SCAN+rVV10": 8.0, "HSE06-D3(BJ)": 7.7, "rev-vdW-DF2": 8.2, "RPBE": 8.0, "ωB97M-V": 7.2}, "spread_in_decades": 1.0}]}, {"of": "Backwards from the path's end over the saddle. The molecule can desorb instead, so this doesn't rank gases by how readily they react.", "rates": [{"celsius": 700, "log10_per_second": {"r²SCAN+rVV10": null, "HSE06-D3(BJ)": 7.9, "rev-vdW-DF2": null, "RPBE": null, "ωB97M-V": null}}]}]}, "states": {"about": "All of these are r²SCAN+rVV10's, unless a key names another method. An atom's number is its place in the cell, and a bonded neighbour is any atom within about 1.3 times the sum of the covalent radii, which at a saddle can be a mere contact. Energies count from the surface before the step, with any arriving gas far away. An imaginary wavenumber is from DFT's curvature along a direction that the optimiser's model gave, so its size is a lower limit. Stiff vibrations are the harmonic ones above 1300 cm⁻¹, of the atoms around the reacting bonds alone. A slab's gap and edges are those of the whole thin slab at its k-points, surface states and underside included, so they aren't the material's own. Those points omit Γ, so they can overstate even the slab's gap, and serve only to compare states. Where a molecule has no bound empty level, its LUMO is a state of its box. The dipole is the whole cell's, and is positive where its positive end is on top.", "in_order": [{"state": "the surface before the step", "is": "a minimum", "energy_eV": 0.0, "lengths_Å": {"C114–H113": 2.5, "Ga2–C114": 1.98, "N14–H113": 1.02}, "stiff_vibrations_per_cm": [1464, 1470, 2995, 3070, 3102, 3469], "bonded_neighbours_Å": {"Ga2": "N6 1.88, N23 2.04, N22 2.04, C114 1.98", "N14": "H113 1.02, Ga10 1.89, Ga19 1.98, Ga18 1.98", "H113": "N14 1.02", "C114": "H116 1.09, H117 1.09, H115 1.09, Ga2 1.98"}, "bader_charges_e": {"Ga2": 1.56, "N14": -1.48, "H113": 0.4, "C114": -0.41}, "gap_eV": {"r²SCAN+rVV10": 2.06, "HSE06-D3(BJ)": 2.88}, "band_edges_from_the_vacuum_eV": {"r²SCAN+rVV10": {"highest_filled": -5.27, "lowest_empty": -3.21}, "HSE06-D3(BJ)": {"highest_filled": -5.7, "lowest_empty": -2.82}}, "dipole_e_Å": 0.23}, {"state": "the path's start", "is": "a minimum", "energy_eV": 0.0, "lengths_Å": {"C114–H113": 2.5, "Ga2–C114": 1.98, "N14–H113": 1.02}}, {"state": "the saddle", "is": "a saddle", "energy_eV": 1.51, "lengths_Å": {"C114–H113": 1.35, "Ga2–C114": 2.22, "N14–H113": 1.41}, "angles_deg": {"Ga2–C114–H113": 75, "N14–H113–C114": 174}, "imaginary_wavenumber_per_cm": 1300, "stiff_vibrations_per_cm": [1460, 1510, 1524, 2934, 3044, 3115], "bonded_neighbours_Å": {"Ga2": "N6 1.86, N22 1.95, N23 1.95, C114 2.22", "N14": "Ga10 1.85, Ga18 1.93, Ga19 1.93", "H113": "C114 1.35", "C114": "H115 1.09, H116 1.09, H117 1.11, H113 1.35, Ga2 2.22"}, "bader_charges_e": {"Ga2": 1.63, "N14": -1.57, "H113": 0.38, "C114": -0.48}, "gap_eV": {"r²SCAN+rVV10": 2.41, "HSE06-D3(BJ)": 3.27}, "dipole_e_Å": 0.32}, {"state": "the path's end", "is": "a minimum", "energy_eV": 0.84, "lengths_Å": {"C114–H113": 1.1, "Ga2–C114": 2.87, "N14–H113": 2.45}, "stiff_vibrations_per_cm": [1331, 1359, 1557, 1569, 2958, 3066, 3106, 3149], "bonded_neighbours_Å": {"Ga2": "N6 1.82, N22 1.91, N23 1.91", "N14": "Ga10 1.81, Ga18 1.89, Ga19 1.89", "H113": "C114 1.10", "C114": "H115 1.09, H116 1.09, H117 1.09, H113 1.10"}, "bader_charges_e": {"Ga2": 1.59, "N14": -1.59, "H113": 0.02, "C114": -0.07}, "gap_eV": {"r²SCAN+rVV10": 2.67, "HSE06-D3(BJ)": 3.5}, "dipole_e_Å": 0.3}, {"state": "the surface after the step", "is": "a minimum", "bonded_neighbours_Å": {"Ga2": "N6 1.81, N22 1.90, N23 1.90", "N14": "Ga10 1.81, Ga19 1.88, Ga18 1.88"}, "bader_charges_e": {"Ga2": 1.55, "N14": -1.59}, "gap_eV": {"r²SCAN+rVV10": 2.66, "HSE06-D3(BJ)": 3.49}, "band_edges_from_the_vacuum_eV": {"r²SCAN+rVV10": {"highest_filled": -5.93, "lowest_empty": -3.26}, "HSE06-D3(BJ)": {"highest_filled": -6.32, "lowest_empty": -2.84}}, "dipole_e_Å": 0.14}, {"state": "the leaving gas", "is": "a molecule of CH₄", "lengths_Å": {"C114–H113": 1.09}, "bonded_neighbours_Å": {"H113": "C114 1.09", "C114": "H116 1.09, H115 1.09, H113 1.09, H117 1.09"}, "bader_charges_e": {"H113": -0.01, "C114": 0.02}, "homo_lumo_gap_eV": {"r²SCAN+rVV10": 9.73, "HSE06-D3(BJ)": 10.18}}]}, "structures": {"about": "Positions in Å of the reacting groups and the atoms that hold them, with the vacuum along +z. The slab is periodic in its plane, so two bonded atoms may be printed a cell apart. The minima and saddles are r²SCAN+rVV10's.", "the path's start": "Ga2 4.77 2.66 14.08; N6 4.77 4.53 13.88; Ga10 4.77 -2.58 13.61; N14 4.77 -0.71 13.87; Ga18 3.12 0.01 13.03; Ga19 6.41 0.01 13.03; N22 3.20 1.93 13.00; N23 6.33 1.93 13.00; H113 4.77 -0.42 14.85; C114 4.77 1.85 15.89; H115 3.88 1.24 16.07; H116 5.65 1.23 16.07; H117 4.77 2.65 16.63", "the saddle": "Ga2 4.77 2.59 13.87; N6 4.77 4.45 13.92; Ga10 4.77 -2.41 13.66; N14 4.77 -0.58 13.89; Ga18 3.13 -0.02 13.02; Ga19 6.40 -0.02 13.02; N22 3.17 1.91 12.98; N23 6.36 1.91 12.98; H113 4.77 0.50 14.80; C114 4.77 1.44 15.77; H115 3.86 1.08 16.26; H116 5.65 1.04 16.27; H117 4.79 2.52 16.03", "the path's end": "Ga2 4.77 2.72 13.68; N6 4.77 4.52 13.89; Ga10 4.77 -2.46 13.63; N14 4.77 -0.67 13.88; Ga18 3.18 -0.04 13.08; Ga19 6.35 -0.04 13.08; N22 3.18 1.91 13.00; N23 6.35 1.91 13.00; H113 4.76 1.11 15.57; C114 4.75 1.82 16.40; H115 3.84 1.65 16.98; H116 5.63 1.61 17.02; H117 4.78 2.87 16.11"}, "run_times": ["relaxations with the learned potential PET-MAD and D3(BJ) (117 atoms): 42 s on 8 vCPUs (AMD EPYC).", "search for the step's paths with the learned potential PET-MAD and D3(BJ) (117 atoms): 867 s on 16 vCPUs (Intel Xeon).", "r²SCAN+rVV10 relaxation in our DFT code, with the learned potential PET-MAD choosing the steps, 3 runs (112 to 117 atoms): 108 to 182 s each on 16 vCPUs (AMD EPYC, AMD EPYC 9755, Intel Xeon).", "r²SCAN+rVV10 single point in our DFT code, with a search for lower electronic states, 7 runs (112 to 117 atoms): 141 to 814 s each on 16 vCPUs (AMD EPYC, Intel Xeon).", "r²SCAN+rVV10 search for saddles and their ends in our DFT code, with the learned potential PET-MAD choosing the steps (117 atoms): 540 s on 16 vCPUs (AMD EPYC).", "r²SCAN+rVV10 relaxation of a molecule in our DFT code, with the learned potential PET-MAD choosing the steps (5 atoms): 30 s on 8 vCPUs (Intel Xeon).", "r²SCAN+rVV10 single point of a molecule in our DFT code, with a search for lower electronic states (5 atoms): 26 s on 8 vCPUs (Intel Xeon).", "rev-vdW-DF2 single point of a molecule in our DFT code, with a search for lower electronic states (5 atoms): 9 s on 8 vCPUs (AMD EPYC).", "RPBE single point of a molecule in our DFT code, with a search for lower electronic states (5 atoms): 9 s on 8 vCPUs (Intel Xeon).", "HSE06-D3(BJ) single point of a molecule in our DFT code, with a search for lower electronic states (5 atoms): 17 s on 8 vCPUs (Intel Xeon).", "ωB97M-V single point of a molecule in our DFT code, with a search for lower electronic states (5 atoms): 51 s on 8 vCPUs (Intel Xeon).", "rev-vdW-DF2 single point in our DFT code, with a search for lower electronic states (117 atoms): 181 s on 16 vCPUs (Intel Xeon).", "RPBE single point in our DFT code, with a search for lower electronic states (117 atoms): 220 s on 16 vCPUs (Intel Xeon).", "HSE06-D3(BJ) single point in our DFT code, with a search for lower electronic states (117 atoms): 873 s on 16 vCPUs (AMD EPYC).", "ωB97M-V single point in our DFT code, with a search for lower electronic states (117 atoms): 4,750 s on 16 vCPUs (Intel Xeon).", "rev-vdW-DF2 single points on 3 structures in our DFT code, with a search for lower electronic states (117 atoms): 556 s on 16 vCPUs (Intel Xeon).", "RPBE single points on 3 structures in our DFT code, with a search for lower electronic states (117 atoms): 485 s on 16 vCPUs (Intel Xeon).", "HSE06-D3(BJ) single points on 3 structures in our DFT code, with a search for lower electronic states (117 atoms): 4,895 s on 16 vCPUs (Intel Xeon).", "ωB97M-V single points on 3 structures in our DFT code, with a search for lower electronic states (117 atoms): 13,229 s on 16 vCPUs (Intel Xeon).", "r²SCAN+rVV10 force constants by finite differences in our DFT code, 4 runs (112 to 117 atoms): 676 to 2,111 s each on 16 vCPUs (AMD EPYC, Intel Xeon).", "r²SCAN+rVV10 force constants by finite differences in our DFT code (5 atoms): 46 s on 8 vCPUs (AMD EPYC)."]}